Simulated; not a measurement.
{"formula": "CeTiV2O6", "space_group": "P1", "property": "refractive index and optical absorption", "method": {"name": "r²SCAN+U by independent particles, moved to HSE06's gap, without excitons, local fields, phonons or spin–orbit coupling", "program": "dft", "known_error": "We have no test on magnets, and in our tests on 54 other crystals with direct gaps over 1.2 eV, it missed the refractive index measured below the gap by 3% on average."}, "notes": ["Spin–orbit coupling, which is left out, splits a partly filled f shell, and may change the gap and this spectrum markedly.", "HSE06 can hold up moments and open a false gap in a compound that is really a metal, as many with one d electron or a mixed valence are.", "The onsets share the error of HSE06's gap. In our tests on 44 magnetic insulators of 3d metals, HSE06 missed the measured gap, mostly an edge of absorption, by 0.7 eV on average, and was usually too wide.", "The remaining notes are on the crystal's structure and ground state.", "In our tests on oxides, the gap in r²SCAN with a U missed measured ones by 0.5 eV on average, and was about as often too wide as too narrow.", "r²SCAN+U can choose the wrong magnetic order, or give one to a crystal that really has none.", "With a U, an order of the d orbitals can distort a crystal far more than it really does."], "caution": "Some of these results are doubtful; see the notes after them.", "values": {"refractive_index_at_long_wavelengths": 2.33, "electronic_permittivity": 5.42, "refractive_index_at_589_nm": 2.62, "refractive_index_at_589_nm_by_polarisation": {"at 58° from c": 2.41, "at 57° from a": 2.63, "at 43° from a": 2.82}, "birefringence_at_long_wavelengths": 0.173, "birefringence_at_589_nm": 0.417, "abbe_number": null, "onset_of_direct_absorption_at_1_per_μm_eV": 2.06, "onset_above_band_gap_eV": 0.03, "onset_of_direct_absorption_at_10_per_μm_eV": 2.53, "direct_absorption_at_589_nm_per_μm": 4.3, "efficiency_of_an_ideal_solar_cell_0.5_μm_thick_by_direct_absorption_percent": 14.6}, "structure": {"cell": {"a": 5.271, "b": 5.29, "c": 5.642, "alpha": 117.17, "beta": 90.62, "gamma": 119.18}, "sites": [["Ce", "1a", 0, 0, 0], ["Ti", "1a", 0.5207, 0.0426, 0.5664], ["V", "1a", 0.2118, 0.4379, 0.6537], ["V", "1a", 0.722, 0.4514, 0.1758], ["O", "1a", 0.1443, 0.5958, 0.4048], ["O", "1a", 0.3777, 0.3145, 0.8635], ["O", "1a", 0.4485, 0.2618, 0.4019], ["O", "1a", 0.5526, 0.9392, 0.8678], ["O", "1a", 0.8062, 0.9498, 0.4031], ["O", "1a", 0.9327, 0.4827, 0.8635]], "relaxed_in": "r²SCAN+U (U = 1 eV on Ce, 1.4 eV on Ti and 1 eV on V)", "starting_structure": "a calculated one from the Alexandria database"}, "ground_state": {"method": "r²SCAN+U", "program": "dft", "energy_above_hull_meV_per_atom": 75, "magnetic_order": "antiferromagnetic"}, "notes_on_the_results": {"notes": ["Every transition is moved up by 1.40 eV, which makes the least direct gap 2.06 eV, as in HSE06. The band gap in HSE06 is 2.03 eV, and without phonons nothing is absorbed between the two.", "The transition across r²SCAN+U's least direct gap is forbidden or nearly so: its Kane energy 2|p|²/m is under 0.01 eV. No transition at that point up to 3.0 eV higher has a mean Kane energy of 1 eV.", "Some polarisation reaches 1 per μm at 2.06 eV, but from 2.20 to 2.41 eV none does, and only at 2.50 eV do they all. The first polarisation lies at 40° from a and the last at 53° from b, 55° apart. In between, the strongest absorption falls back to 0.00 per μm, at 2.30 eV.", "Up to 9 eV, the mean ε₂, smoothed by 0.1 eV, has peaks of 3.3 at 2.6 eV, 4.7 at 3.2 eV, 2.1 at 3.9 eV and 4.1 at 6.3 eV.", "Light of 589 nm lies above the direct gap, so the index there is the real part of a complex one, which we haven't tested and which can change fast with the wavelength. The mean index rises by 0.5696 from 656 to 486 nm, for an Abbe number of 2.8, which doesn't count, since the crystal absorbs at or near those wavelengths.", "Sunlight (AM1.5G) offers 14.0 mA/cm² above the band gap of 2.03 eV, of which a film 500 nm thick on a mirror, with no reflection at its front, absorbs 9.3. With only the radiative loss of a perfect absorber with that gap, a film's efficiency would be 14.6%. That is as uncertain as the absorption near the edge.", "The shift exceeds the gap that it corrects, so the strength of the absorption near the edge is uncertain. Where that absorption is strong, the index is uncertain too, even at long wavelengths. In a magnet one shift for all transitions is crude, and those within an ion's own shell, which colour many such crystals, are missing. r²SCAN+U misplaces the f levels of Ce, so the transitions from or to them are unreliable.", "A weaker band lies below the main absorption, and the onset at 1 per μm may be either's.", "The remaining notes are on the crystal's structure and ground state.", "The crystal's relaxation began in space group R3 with 10 atoms in the primitive cell, and didn't keep that symmetry."]}, "run_times": {"this_property": ["HSE06 single point with band energies (20 atoms, 36 k-points, bands at 7 k-points, spin-polarised): 41 min on 16 vCPUs (Intel Xeon).", "r²SCAN+U single point with independent-particle optics, 2 runs (20 atoms, 200 k-points, spin-polarised): 11 min (1 k-point for the optics, 80 empty bands) and 36 min (108 empty bands, k·p interpolation between the k-points) on 16 vCPUs (Intel Xeon).", "Together these used 23 vCPU-hours."]}}